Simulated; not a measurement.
{"formula": "Ir3Ge4", "space_group": "C2/m", "property": "electric field gradients and quadrupole couplings", "method": {"name": "r²SCAN", "program": "dft", "known_error": "These runs use's own PAW data, which differ from the ground state's."}, "notes": ["The gradients are for atoms at rest. Vzz is the tensor's principal value of largest size. A coupling is the size of eQVzz/h, for the isotope's tabulated quadrupole moment Q (Stone, IAEA, INDC(NDS)-0833, 2021). A site's number counts its element's sites in the structure's order.", "Spin–orbit coupling is left out, which can move the gradients at and beside Ir. In our tests it moved some heavy elements' by next to nothing, and Bi's in Bi₂Se₃ by over half."], "caution": "Some of these results are doubtful; see the notes after them.", "structure": {"cell": {"a": 12.199, "b": 3.59, "c": 6.163, "beta": 114.44}, "sites": [["Ir", "2a", 0, 0, 0], ["Ir", "4i", 0.2551, 0, 0.3049], ["Ge", "4i", 0.1574, 0, 0.843], ["Ge", "4i", 0.403, 0, 0.706]], "relaxed_in": "r²SCAN", "starting_structure": "a calculated one from the Alexandria database"}, "values": {"sites": {"Ir1": {"Vzz_1e21_V_per_m2": 18.6, "asymmetry": 0.32, "Vzz_axis": "along b", "isotope": "191Ir", "quadrupole_coupling_size_MHz": 367, "highest_NQR_line_MHz": 187}, "Ir2": {"Vzz_1e21_V_per_m2": 15.8, "asymmetry": 0.2, "Vzz_axis": "along b", "isotope": "191Ir", "quadrupole_coupling_size_MHz": 312, "highest_NQR_line_MHz": 157}, "Ge1": {"Vzz_1e21_V_per_m2": -13.8, "asymmetry": 0.98, "isotope": "73Ge", "quadrupole_coupling_size_MHz": 65.3, "highest_NQR_line_MHz": 10.0}, "Ge2": {"Vzz_1e21_V_per_m2": 16.3, "asymmetry": 0.85, "isotope": "73Ge", "quadrupole_coupling_size_MHz": 77.2, "highest_NQR_line_MHz": 12.1}}}, "ground_state": {"method": "r²SCAN", "program": "dft", "energy_above_hull_meV_per_atom": 53, "magnetic_order": "none"}, "notes_on_the_results": {"notes": ["By Löwdin's projections in the DFT code, Ir1's d orbitals hold 8.08 electrons, and dxy + dx²−y² − (dxz + dyz)/2 − dz² is −0.13, with z along the axis of Vzz; Ir2's d orbitals hold 8.09 electrons, and dxy + dx²−y² − (dxz + dyz)/2 − dz² is −0.07, with z along the axis of Vzz. These counts move charge from anions to cations, so they compare only between sites with like neighbours, and to about 0.03 electron. A positive imbalance makes Vzz more positive, but uneven p orbitals, which aren't counted, often outweigh it.", "The gradient at Ir1 and Ir2 is less sure than the known error says.", "At Ge1 and Ge2, a coarser mesh of k-points may change the gradient by up to a quarter, or by 0.04 × 10²¹ V/m² where it is small.", "Where the asymmetry is near 1, Vzz's sign and axis say little."]}, "run_times": {"this_property": ["r²SCAN single point with electric field gradients (7 atoms, 3,645 k-points): 57 s on 16 vCPUs (Intel Xeon).", "r²SCAN single point with electric field gradients on a coarser k-mesh as a check (7 atoms, 1,536 k-points): 53 s on 4 vCPUs (Intel Xeon).", "r²SCAN single point (7 atoms, 768 k-points): 10 s on 16 vCPUs (AMD EPYC).", "Together these used 21 vCPU-minutes."]}}